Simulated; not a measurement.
{"formula": "SrSn4", "space_group": "Cmcm", "property": "surface energy and work function", "of": {"face": "(0 0 1)", "terminations": ["Sn, with Sn at 0.34 Å and SrSn at 1.79 Å beneath it as cut", "Sn, with SrSn at 1.45 Å beneath it as cut"]}, "method": {"name": "r²SCAN on a slab", "program": "dft", "known_error": "In our r²SCAN tests, work functions were 0.2 eV too low on average and up to 0.7 (37 faces of 16 crystals), and five elements' mean surface energies within 21% of measurement; compounds' are untested."}, "notes": ["The surface stress is rough: in our test on one face of a metal, it went from 0.8 to 1.9 N/m with the mesh and the thickness.", "The cut breaks 19.7 Sr–Sn (3.46 to 3.60 Å) and 14.8 Sn–Sn (3.07 to 3.58 Å) bonds per nm², for the two new faces together.", "The slab's two sides differ, so its energy and stress are their means, and any pair of numbers is in the order of the terminations.", "The slab is bare and stoichiometric. A learned potential (PET-OMat) chose its cut and starting positions, from which r²SCAN relaxed it, with its middle held. A reconstruction may have been missed, and no other thickness was tried.", "The values leave out spin–orbit coupling.", "The remaining notes are on the crystal's structure and ground state.", "r²SCAN puts grey tin, the reference for Sn, about 0.1 eV per atom too far below white tin, the metal (against the real difference in Mehl et al., arXiv:2010.07168). So a metal's formation energy can be about 0.1 eV too high for each Sn atom, as our fit to measured intermetallics also finds, with a wide scatter. That changes its energy above the hull only where elemental Sn is a competing phase."], "caution": "Some of these results are doubtful; see the notes after them.", "structure": {"cell": {"a": 4.616, "b": 17.553, "c": 7.158}, "sites": [["Sr", "4c", 0, 0.3877, 0.25], ["Sn", "4a", 0, 0, 0], ["Sn", "4c", 0, 0.5893, 0.25], ["Sn", "8f", 0, 0.1957, 0.0472]], "relaxed_in": "r²SCAN", "starting_structure": "a measured one from the Crystallography Open Database", "slab": {"atoms": 20, "thickness_A": 14.3, "surface_cell": {"a": 4.62, "b": 9.07, "gamma": 104.7}}}, "values": {"mean_surface_energy_J_per_m2": 0.52, "work_function_eV": [4.06, 3.87], "mean_tensile_surface_stress_averaged_over_directions_N_per_m": 0.8, "outer_atoms_move_out_from_slab_middle_A": [{"Sn": -0.44}, {"Sn": -0.14}]}, "ground_state": {"method": "r²SCAN", "program": "dft", "energy_above_hull_meV_per_atom": 69, "magnetic_order": "none"}, "notes_on_the_results": {"notes": ["Relaxing moves Sn atoms by up to 1.0 Å, so the values are of a face that has rearranged, and may no longer end as it was cut.", "Another cut of this face gives 0.5 J/m²."]}, "run_times": {"this_property": ["The learned potential PET-OMat, first guess at the structure, which DFT may not use (10 atoms): 13 s on 4 vCPUs (AMD EPYC).", "The learned potential PET-OMat, screening and relaxations of candidate slabs, 3 runs (at most 112 atoms): from 29 s (1 face) to 6.3 min (14 faces) on 16 vCPUs (AMD EPYC), summing to 8.0 min.", "r²SCAN relaxation in a fixed cell, 5 runs (cell with vacuum): from 34 s (20 atoms, 48 k-points, 5 steps) to 2.8 min (40 atoms, 18 k-points, 12 steps) on 16 vCPUs (AMD EPYC), summing to 8.0 min.", "r²SCAN single point, 10 runs: from 26 s (10 atoms, 720 k-points) to 2.1 min (40 atoms, 36 k-points, cell with vacuum) on 16 vCPUs (AMD EPYC), summing to 9.6 min.", "Together these used 6.8 vCPU-hours.", "These runs were for 5 cuts of its faces together."]}}